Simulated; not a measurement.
{"formula": "LuIrH3", "space_group": "Cmcm", "property": "orbital make-up of the electronic states", "method": {"name": "r²SCAN, with Löwdin's projections of the states", "program": "our DFT code", "known_error": "In our tests on 61 crystals, our DFT code and VASP agreed within 0.05 eV on a centre and 1 point on a share nine times in ten, but another choice of orbitals often changes a share by 10 to 60% of itself, and typically moves a centre by 0.1 eV, or by 0.3 for an early metal's d and 0.7 for a metal's p."}, "notes": ["Our DFT code projects the states on free atoms' orbitals, made orthogonal by Löwdin's method, and our own script averages over energy, so counts and shares are approximate.", "A shell's centre is the mean energy of the middle 80% of its filled states, over all its element's atoms, and its marks are the means around their 10% and 90% points. Its count includes its share of the bonds, so a formally empty shell has one too.", "Energies are from the Fermi level, and states are counted down to −12 eV, or −17 for Lu 5d. A shell may have gaps between its marks, so its centre is a mean and needn't be a level. Weight in a distant band can pull a mark far out, and the centre too.", "Densities of states are of both spins, and are converged to about 5%, except beside narrow peaks and in dips. Those at the Fermi level are averaged over about 0.1 eV, so beside a steep edge they take in its tail.", "The rest of the states lies in shells that aren't named, such as most elements' outer s, or in no orbital, as between the atoms. Most metals' empty p shells aren't projected on, so their neighbours' counts and shares take in part of that weight.", "The d shell of Lu is wide enough to take in part of the neighbours' states, so its weight in the filled states and at the Fermi level can be too high.", "r²SCAN puts Lu's filled 4f levels too high, so their centre is too shallow.", "These states are calculated without spin–orbit coupling, which would split Ir 5d and Lu 4f."], "structure": {"cell": {"a": 3.786, "b": 11.087, "c": 4.558}, "sites": [["Lu", "4c", 0, 0.125, 0.25], ["Ir", "4c", 0, 0.4154, 0.25], ["H", "4c", 0, 0.9141, 0.25], ["H", "8f", 0, 0.31, 0.5071]], "relaxed_in": "r²SCAN", "starting_structure": "a calculated one from the Alexandria database"}, "values": {"filled_shells": {"Lu 5d": {"electrons_per_atom": 2.1, "centre_eV": -4.67, "lower_mark_eV": -8.2, "upper_mark_eV": -1.7}, "Lu 4f": {"electrons_per_atom": 14.0, "centre_eV": -5.47, "lower_mark_eV": -5.5, "upper_mark_eV": -5.4}, "Ir 5d": {"electrons_per_atom": 8.0, "centre_eV": -3.74, "lower_mark_eV": -7.2, "upper_mark_eV": -2.0}, "H 1s": {"electrons_per_atom": 1.1, "centre_eV": -7.0, "lower_mark_eV": -9.3, "upper_mark_eV": -2.5}}, "states_at_the_fermi_level_per_eV_per_atom": 0.073, "mean_states_per_eV_per_atom_in_ranges_from_the_fermi_level": {"−1.5 to 0 eV": 0.086, "−0.3 to 0 eV": 0.07, "0 to 0.3 eV": 0.08, "0 to 1.5 eV": 0.24}, "shares_at_the_fermi_level_percent": {"Ir 5d": 41, "Lu 5d": 38, "H 1s": 12, "the rest": 9}, "states_at_the_fermi_level_per_eV_per_atom_of_its_element": {"Lu 5d": 0.14, "Lu 4f": 0.001, "Ir 5d": 0.15, "H 1s": 0.015}}, "ground_state": {"method": "r²SCAN", "program": "our DFT code", "energy_above_hull_meV_per_atom": 0, "magnetic_order": "none"}, "notes_on_the_results": {"notes": ["Within 1.5 eV of the Fermi level the density of states, per eV and atom and averaged over about 0.1 eV, is highest (0.42) at +1.40 eV. Within 1.5 eV of the Fermi level it is lowest (0.065) at −0.65 eV."]}, "run_times": {"this_property": ["Our DFT code, r²SCAN single point with density of states (10 atoms, 800 k-points, 4,860-point k-mesh for the density of states): 42 s on 16 vCPUs (Intel Xeon)."]}}